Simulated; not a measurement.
{"formula": "LaHAt2", "space_group": "P6_3/mmc", "property": "refractive index and optical absorption", "method": {"name": "r²SCAN with spin–orbit coupling, by independent particles, with the shift that would give HSE06's gap without the coupling, and without excitons, local fields or phonons", "program": "dft", "known_error": "In our tests it missed 15 measured gaps of compounds of Tl, Pb or Bi by 0.4 eV on average, mostly too low, and eight refractive indices were 4% too high."}, "notes": ["Each transition is smeared by 0.1 eV, which limits how well an onset is placed.", "Local fields would lower the index and the absorption most for light polarised perpendicular to its layers. In our tests on four layered semiconductors, that index less the one within the layers was 0.2 to 0.6 too high, so a large birefringence may be half the real one, and a small one many times too small or of the wrong sign. r²SCAN misplaces the f levels of La, so the transitions from or to them are unreliable.", "The onsets rest on HSE06's gap, which is too narrow in such halides, and leave out excitons, which lower a real edge and so take back part of that error. In our tests on five, that gap lay from 1.5 eV under the measured edge of absorption to 0.3 above it.", "The remaining notes are on the crystal's structure and ground state.", "Nearly all the compounds of At from which the hull is built are copies of like elements' compounds, so a missing competing phase is likelier than usual.", "Spin–orbit coupling, left out unless a result names it, is strong in At. In our r²SCAN tests it raised four astatides' formation energies by 0.2 eV per At atom, lowered KAtF₄'s by as much, and narrowed the astatides' gaps by up to 0.9 eV.", "The gap in r²SCAN+rVV10 is typically 20 to 30% too narrow, by our tests.", "With spin–orbit coupling a gap in r²SCAN+rVV10 is usually too narrow, so it needn't be nearer the real one than the gap without."], "values": {"refractive_index_at_long_wavelengths": 2.43, "electronic_permittivity": 5.91, "refractive_index_at_589_nm": 2.62, "refractive_index_at_589_nm_by_polarisation": {"across c": 2.61, "along c": 2.62}, "birefringence_at_long_wavelengths": 0.014, "birefringence_at_589_nm": 0.012, "abbe_number": 9.3, "onset_of_direct_absorption_at_1_per_μm_eV": 2.99, "onset_above_band_gap_eV": 0.13, "onset_of_direct_absorption_at_10_per_μm_eV": 3.31, "direct_absorption_at_589_nm_per_μm": 0, "efficiency_of_an_ideal_solar_cell_0.5_μm_thick_by_direct_absorption_percent": 4.8}, "structure": {"cell": {"a": 4.262, "c": 16.044}, "sites": [["La", "2b", 0, 0, 0.25], ["H", "2c", "1/3", "2/3", 0.25], ["At", "4f", "1/3", "2/3", 0.6079]], "relaxed_in": "r²SCAN+rVV10", "starting_structure": "a guess, made by putting other elements into another crystal's structure, with its cell estimated from like compounds, by learned potentials and a fit to DFT's volumes"}, "ground_state": {"method": "r²SCAN+rVV10", "program": "dft", "energy_above_hull_meV_per_atom": 0, "magnetic_order": "none"}, "notes_on_the_results": {"notes": ["Every transition is moved up by 0.50 eV, which without the coupling would make the least direct gap 3.55 eV, as in HSE06. The coupling narrows r²SCAN's least direct gap by 0.67 eV, to 2.38 eV, which the shift makes 2.88 eV. It narrows r²SCAN's band gap by 0.65 eV, and the same change turns the 3.51 eV in HSE06 into 2.85 eV.", "The polarisations' onsets lie close together: their spread, from where one reaches 1 per μm to where all do, is 0.02 eV.", "Up to 10 eV, the mean ε₂, smoothed by 0.1 eV, has peaks of 9.0 at 5.6 eV and 4.8 at 8.5 eV.", "Sunlight (AM1.5G) offers 2.7 mA/cm² above the band gap of 2.85 eV, of which a film 500 nm thick on a mirror, with no reflection at its front, absorbs 2.0. With only the radiative loss of a perfect absorber with that gap, a film's efficiency would be 4.8%.", "Without the coupling, by the same functional and shift, absorption would reach 1 per μm at 3.63 eV, which is 0.12 eV above its band gap of 3.51 eV; the index at 589 nm would be 2.51; the Abbe number would be 13.7; a film's efficiency would be 0.8%."]}, "run_times": {"this_property": ["r²SCAN single point, 2 runs (8 atoms): 13 s (54 k-points) and 20 s (243 k-points) on 4 vCPUs (Intel Xeon).", "r²SCAN single point with band energies, 3 runs (8 atoms, 54 k-points): from 11 s (bands at 3 k-points) to 15 s (bands at 46 k-points) on 4 vCPUs (Intel Xeon), summing to 40 s.", "HSE06 single point with band energies (8 atoms, 50 k-points, bands at 6 k-points): 46 s on 16 vCPUs (Intel Xeon).", "r²SCAN+SOC single point with band energies (8 atoms, 54 k-points, with a search for the band edges over many further k-points): 41 s on 16 vCPUs (AMD EPYC).", "r²SCAN+SOC single point with independent-particle optics (8 atoms, 98 k-points, 12,250-point k-mesh for the optics, 138 empty bands): 76 min on 32 vCPUs (Intel Xeon).", "r²SCAN single point with independent-particle optics (8 atoms, 98 k-points, 12,250-point k-mesh for the optics, 69 empty bands): 7.0 min on 16 vCPUs (Intel Xeon).", "r²SCAN single point with independent-particle optics (8 atoms, 98 k-points, 69 empty bands, k·p interpolation between the k-points): 11 min on 4 vCPUs (Intel Xeon).", "Together these used 44 vCPU-hours."]}}